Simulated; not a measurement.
{"formula": "CuSc5S8", "space_group": "F-43m", "property": "phonon spectrum", "method": {"name": "harmonic phonons by finite displacements in r²SCAN", "program": "The DFT code for the forces and phonopy 4.13 for the interpolation, with our own scripts for the force constants and sums", "known_error": "In our tests of r²SCAN on insulators without moments, the highest optical frequency at Γ, without any longitudinal shift, was typically 1.3% from the measured one (91 crystals) and the entropy at 298 K 1.2% (62), with nine in ten within about 6 and 4%, but one soft polar mode was 30% too low."}, "notes": ["The force constants are from frozen waves at 3 distinct wavevectors, on a superlattice that is at least 14 Å across.", "The LO–TO splitting is from Born charges and ε∞ found by perturbation theory with r²SCAN.", "The optical frequencies at Γ are without the shift of the longitudinal modes.", "The sums over the modes are given whether or not the crystal survives to each temperature, and leave out anharmonicity and thermal expansion.", "An instability between the calculated wavevectors could be missed, as could a weak one to a uniform strain.", "The Debye temperature is that of a Debye spectrum with the same mean frequency, and can lie far from the usual one, which rests on the sound waves.", "The dispersion's lines are in the reciprocal axes of the conventional cell, and run from Γ up to the wave that doubles the primitive cell. A point with * is interpolated, which is least sure for the lowest branches, and can make a real mode imaginary. At ζ = 0 the longitudinal modes have their shift for that direction.", "The remaining notes are on the crystal's structure and ground state.", "r²SCAN puts Cu's and Ag's filled d levels too high, so such a compound's gap is typically 0.6 to 1.1 eV too narrow, and can close."], "structure": {"cell": {"a": 10.577}, "sites": [["Cu", "4a", 0, 0, 0], ["Sc", "4c", 0.25, 0.25, 0.25], ["Sc", "16e", 0.6304, 0.6304, 0.6304], ["S", "16e", 0.3832, 0.3832, 0.3832], ["S", "16e", 0.8715, 0.8715, 0.8715]], "relaxed_in": "r²SCAN", "starting_structure": "a calculated one from the Alexandria database"}, "values": {"has_imaginary_modes": false, "highest_frequency_cm-1": 406, "optical_frequencies_at_gamma_cm-1": [98, 98, 98, 104, 104, 104, 131, 131, 131, 155, 155, 200, 200, 200, 209, 209, 222, 222, 222, 238, 238, 238, 240, 240, 240, 266, 266, 280, 280, 280, 292, 342, 342, 342, 354, 354, 354, 361, 380], "highest_longitudinal_frequency_at_gamma_cm-1": 406, "frequencies_at_zone_boundary_cm-1": {"L": [59, 59, 83, 83, 91, 98, 111, 111, 137, 137, 146, 162, 162, 165, 178, 204, 204, 208, 211, 211, 229, 229, 235, 240, 240, 253, 255, 255, 262, 262, 275, 275, 292, 310, 325, 325, 328, 351, 351, 354, 396, 401], "X": [77, 77, 81, 81, 98, 111, 111, 119, 129, 139, 159, 159, 164, 166, 186, 186, 206, 206, 217, 218, 223, 223, 243, 243, 245, 250, 255, 256, 256, 256, 280, 280, 303, 304, 328, 329, 329, 350, 350, 357, 362, 406]}, "dispersion_cm-1": {"(ζ, 0, 0)": {"ζ = 0": [0, 0, 0, 98, 98, 98, 104, 104, 105, 131, 131, 131, 155, 155, 200, 200, 200, 209, 209, 222, 222, 223, 238, 238, 240, 240, 240, 266, 266, 278, 280, 280, 286, 292, 342, 342, 350, 354, 354, 361, 380, 406], "ζ = 1/2*": [51, 51, 85, 91, 91, 107, 107, 108, 108, 131, 141, 141, 148, 167, 199, 199, 204, 207, 215, 221, 221, 231, 240, 240, 246, 249, 249, 254, 261, 263, 276, 276, 292, 301, 330, 337, 337, 353, 353, 361, 381, 403], "ζ = 1": [77, 77, 81, 81, 98, 111, 111, 119, 129, 139, 159, 159, 164, 166, 186, 186, 206, 206, 217, 218, 223, 223, 243, 243, 245, 250, 255, 256, 256, 256, 280, 280, 303, 304, 328, 329, 329, 350, 350, 357, 362, 406]}, "(ζ, ζ, 0)": {"ζ = 0": [0, 0, 0, 98, 98, 98, 104, 104, 105, 131, 131, 131, 155, 155, 200, 200, 200, 209, 209, 222, 222, 223, 238, 238, 240, 240, 240, 266, 266, 278, 280, 280, 286, 292, 342, 342, 350, 354, 354, 361, 380, 406], "ζ = 1/2*": [56, 73, 84, 92, 96, 99, 110, 112, 128, 130, 136, 154, 162, 165, 196, 202, 205, 209, 210, 215, 223, 227, 237, 241, 242, 250, 255, 256, 259, 259, 277, 281, 296, 302, 324, 329, 330, 350, 351, 362, 385, 401], "ζ = 1": [77, 77, 81, 81, 98, 111, 111, 119, 129, 139, 159, 159, 164, 166, 186, 186, 206, 206, 217, 218, 223, 223, 243, 243, 245, 250, 255, 256, 256, 256, 280, 280, 303, 304, 328, 329, 329, 350, 350, 357, 362, 406]}, "(ζ, ζ, ζ)": {"ζ = 0": [0, 0, 0, 98, 98, 98, 104, 104, 105, 131, 131, 131, 155, 155, 200, 200, 200, 209, 209, 222, 222, 223, 238, 238, 240, 240, 240, 266, 266, 278, 280, 280, 286, 292, 342, 342, 350, 354, 354, 361, 380, 406], "ζ = 1/4*": [38, 38, 83, 93, 93, 94, 108, 108, 109, 132, 132, 142, 159, 159, 202, 202, 204, 210, 210, 216, 226, 226, 238, 239, 239, 249, 249, 259, 263, 263, 277, 277, 291, 299, 335, 335, 336, 352, 352, 364, 386, 405], "ζ = 1/2": [59, 59, 83, 83, 91, 98, 111, 111, 137, 137, 146, 162, 162, 165, 178, 204, 204, 208, 211, 211, 229, 229, 235, 240, 240, 253, 255, 255, 262, 262, 275, 275, 292, 310, 325, 325, 328, 351, 351, 354, 396, 401]}}, "density_of_states": {"bin_width_cm-1": 25, "percent_of_modes": [0, 1, 3, 9, 7, 6, 7, 3, 13, 12, 10, 7, 3, 7, 6, 2, 2]}, "mean_frequency_cm-1": 221, "mean_frequency_by_element_cm-1": {"Cu": 103, "Sc": 214, "S": 240}, "debye_temperature_of_the_mean_frequency_K": 423, "widest_gap_cm-1": 13, "branch_groups": [{"branches": 34, "range_cm-1": [0, 310], "kinetic_energy_percent": {"S": 55, "Sc": 36}}, {"branches": 8, "range_cm-1": [323, 406], "kinetic_energy_percent": {"S": 64, "Sc": 36}}], "zero_point_energy_meV_per_atom": 41.0, "vibrational_free_energy_meV_per_atom": {"50 K": 41, "100 K": 38, "200 K": 24, "298 K": 1, "600 K": -113, "1000 K": -323}, "vibrational_entropy_J_per_K_mol_atoms": {"50 K": 2.0, "100 K": 7.5, "200 K": 18.9, "298 K": 27.4, "600 K": 43.8, "1000 K": 56.4}, "isochoric_heat_capacity_J_per_K_mol_atoms": {"50 K": 4.5, "100 K": 12.2, "200 K": 19.9, "298 K": 22.4, "600 K": 24.3, "1000 K": 24.7}, "isochoric_specific_heat_at_298_K_J_per_g_K": 0.577, "mean_on_site_force_constant_N_per_m": {"Cu": 44, "Sc": 144, "S": 121}, "rms_displacement_along_one_axis_at_298_K_Å": {"Cu": 0.118, "Sc": 0.094, "S": 0.093}, "rms_displacement_along_one_axis_at_0_K_Å": {"Cu": 0.053, "Sc": 0.048, "S": 0.052}}, "ground_state": {"method": "r²SCAN", "program": "dft", "energy_above_hull_meV_per_atom": 40, "magnetic_order": "none"}, "notes_on_the_results": {"notes": ["The zone's boundary is listed only where a wave doubles the cell. The softest mode there has 45% of its kinetic energy on S, 42% on Sc and 13% on Cu, and moves the atoms mostly across the wavevector."]}, "run_times": {"this_property": ["r²SCAN single point (14 atoms, 128 k-points): 16 s on 4 vCPUs (AMD EPYC).", "r²SCAN single point, 24 runs: from 14 s (14 atoms, 128 k-points) to 47 s (28 atoms, 64 k-points) on 16 vCPUs (AMD EPYC), summing to 12 min.", "r²SCAN DFPT permittivity and Born charges with their ground state (14 atoms, 5×5×5 k-mesh, further k-points of its own for the field's response): 20 s on 4 vCPUs (Intel Xeon 6975P-C).", "phonopy, phonon spectrum and thermal properties from given force constants (14 atoms): 4 s on 4 vCPUs (Intel Xeon).", "phonopy, phonon density of states from given force constants (14 atoms): 2 s on 4 vCPUs (AMD EPYC).", "phonopy, phonon dispersion from given force constants (14 atoms): 1 s on 4 vCPUs (AMD EPYC).", "Together these used 3.2 vCPU-hours."]}}